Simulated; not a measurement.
{"material": "amorphous SiO₂/largely crystalline HfO₂ with an oxide layer of 75% Ge and 25% Pr", "family": "dipole layers between amorphous silica and largely crystalline hafnia", "design": {"dopant": "Ge", "codopant": "Pr", "share": 25}, "added_cations_1e14_per_cm2": {"Ge": 5.44, "Pr": 1.81}, "method": "Learned potentials made this structure. NEP89 quenched the two films, and PET-MAD relaxed them, and then, with every mass set to 25 u, melted the middle of the stack at 5000 K, held it at 3200 K for 4.5 ps, cooled it to 1400 K in 9 ps and then to 100 K, and relaxed it. r²SCAN in our DFT code at 500 eV (PAW, Γ point, dipole correction) then relaxed it for up to 12 steps, towards 0.12 eV/Å. Atoms tagged 0 stayed where the potentials put them, and those tagged 2 moved as one body. The undoped stacks' and crystalline oxides' values were calculated beforehand in our DFT code, with the same PAW files. A threshold shift is the vacuum step of a blank, which is the same stack with a layer of HfO₂, less this stack's. The learned potential is poor for open 4f shells, so it melted La in place of Pr, and only the DFT relaxation tells the two apart. There Pr is trivalent, with its 4f electrons held in the core, so their levels are left out of the gap.", "check_against_measurements": "This method missed its check: for six elements, differences between mean shifts were 0.32 V off, where 0.25 was allowed and predicting no change gives 0.44. That supports a large change's direction, and not its size. The other quantities are unchecked. No measured shift was compared for Ge. No measured shift was compared for Pr.", "limits": "There is no silicon channel, gate metal or fixed charge, and the layer was put at the interface by hand. The potentials have no explicit long-range electrostatics. PET-MAD's energies favour large dipoles more than r²SCAN's do, so it probably exaggerates differences between layers. The slab's free faces can set its gap. The melt's height is fixed by an assumed volume for each oxide, which the added thickness mostly repeats.", "note": "This is one small glass. Its step scatters from glass to glass by 0.6 to 1.2 V, depending on the layer, so only the mean of many is a prediction. A state's shares are as our DFT code divides it among the atoms, and another division would give other shares.", "caution": "Some of these results are doubtful; see the notes after them.", "zero_of_the_shifts": "The blank only adds HfO₂ to HfO₂, which should shift nothing, yet its vacuum step lies 0.26 ± 0.05 V from that of the stack with no layer, for an unknown cause. So the zero of these shifts is unsure by about that much, and those from the blank were mostly more negative than the measured ones. This layer's mean shift is negative from the blank and positive from the stack with no layer, so the calculation doesn't show which way it moves a threshold.", "threshold_shift_of_all_cells_V": {"mean": -0.194, "standard_error": 0.071, "cells": 126, "mean_from_the_stack_with_no_layer": 0.079}, "r2SCAN": {"vacuum_step_hafnia_less_silica_eV": -1.338, "slab_gap_eV": 3.976, "highest_filled_state_shares": {"Si": 0.05, "O": 0.95, "Hf": 0.0, "Pr": 0.0, "Ge": 0.0}, "lowest_empty_state_shares": {"Si": 0.05, "O": 0.61, "Hf": 0.12, "Pr": 0.04, "Ge": 0.18}, "threshold_shift_V": -0.515, "largest_force_left_eV_per_angstrom": 0.105, "dopants": {"Ge": {"effective_coordination_number": 3.95, "oxygen_bond_angstrom": 1.751, "share_of_its_oxygens_on_Si": 0.3, "share_of_its_oxygens_on_Hf": 0.45}, "Pr": {"effective_coordination_number": 4.12, "oxygen_bond_angstrom": 2.339, "share_of_its_oxygens_on_Si": 0.62, "share_of_its_oxygens_on_Hf": 0.38}}, "Si_O_Si_bridges": 43, "oxygens_on_one_Si": 11, "O_O_bonds": 0}, "structure_from_the_learned_potentials": {"cell_angstrom": [10.5, 10.5, 29.0], "elements": "Si Si Si O O O O O Si O O O O O O O O O Si O Si O O O Si O O O O O Si O Si O O Si Si O Si Si Si O O O Si O O O Si O O Si O Si Si O O O O O O O O Si O O O Si Si O Si Si Hf O O Hf Hf O Hf O O O O O O Hf O Hf O Hf Hf O O Hf Hf O O O O Hf O O Hf O O O O Hf Hf Hf O Hf O O O O O Hf O O O O O Hf O Hf Hf O Hf O O O Hf O Hf O O O O O Hf O O O Pr O Ge O O O O Ge O Ge O O O O Ge Ge Ge O O O O Pr O", "tags": "10100011001001011011010010101011010110001111011001101101000110010101100012212221222112122222121212221112112111221111212111212122111122222121112111111111111111111111111", "positions_angstrom": [[4.787, 7.837, 11.353], [5.356, 6.507, 5.804], [6.705, 2.642, 10.215], [4.18, 5.397, 5.643], [1.628, 4.806, 5.572], [1.114, 8.47, 7.738], [6.329, 2.693, 13.812], [6.535, 4.225, 10.875], [8.049, 5.33, 6.016], [6.78, 2.412, 8.469], [3.41, 0.584, 10.557], [6.089, 2.103, 5.952], [2.906, 4.525, 7.867], [5.0, 2.543, 10.118], [0.042, 10.028, 5.94], [6.976, 0.124, 13.785], [5.362, 6.405, 11.883], [6.75, 5.894, 5.211], [2.952, 5.581, 9.075], [5.205, 9.014, 12.355], [1.043, 8.726, 6.146], [5.322, 8.058, 9.818], [2.514, 9.02, 5.587], [9.442, 9.755, 8.272], [0.945, 2.053, 9.22], [4.476, 9.098, 7.49], [3.139, 7.841, 11.306], [7.927, 3.803, 6.524], [1.801, 9.904, 12.347], [8.487, 1.21, 6.721], [9.41, 3.92, 10.309], [2.498, 2.387, 9.068], [0.017, 8.71, 8.896], [10.03, 4.902, 11.562], [3.513, 2.834, 5.93], [3.918, 1.676, 9.373], [2.131, 0.81, 11.536], [0.571, 7.324, 5.486], [4.574, 1.642, 6.304], [4.758, 7.742, 8.324], [7.227, 1.564, 13.029], [0.839, 1.182, 10.61], [8.434, 2.706, 10.453], [6.705, 1.505, 11.507], [0.358, 5.767, 5.925], [0.24, 3.451, 9.544], [0.904, 9.025, 10.195], [5.62, 6.753, 7.387], [9.351, 6.058, 8.45], [1.583, 5.749, 9.967], [8.685, 5.031, 9.438], [4.083, 9.208, 5.91], [4.085, 5.105, 10.094], [1.012, 5.654, 11.457], [9.804, 0.37, 7.144], [9.677, 7.39, 9.297], [4.896, 7.964, 5.185], [0.142, 5.61, 7.545], [4.504, 1.344, 7.908], [7.978, 8.151, 13.939], [1.886, 4.869, 12.525], [0.369, 1.413, 7.848], [4.37, 0.25, 5.486], [5.131, 4.877, 11.3], [9.456, 5.36, 5.189], [0.772, 7.199, 12.073], [3.315, 7.041, 8.491], [1.682, 8.495, 11.497], [8.567, 8.782, 15.286], [8.207, 6.273, 7.336], [3.06, 4.377, 6.244], [7.349, 2.369, 6.933], [2.736, 7.167, 18.176], [9.941, 5.074, 23.759], [6.444, 7.881, 23.814], [5.788, 8.22, 17.146], [1.195, 9.032, 23.383], [9.943, 10.324, 23.76], [8.192, 3.782, 23.388], [1.039, 3.01, 18.741], [1.193, 7.562, 21.993], [1.191, 5.038, 21.801], [2.942, 5.075, 23.754], [9.726, 8.849, 19.799], [6.587, 2.756, 16.64], [2.943, 1.199, 22.284], [0.545, 0.249, 17.847], [8.195, 9.031, 23.388], [6.44, 2.632, 23.815], [6.442, 1.195, 22.29], [1.192, 3.782, 23.382], [8.19, 2.311, 22.001], [8.542, 3.103, 19.23], [2.944, 6.448, 22.284], [8.135, 5.052, 19.614], [4.701, 10.288, 21.802], [2.987, 8.895, 19.641], [2.944, 7.885, 23.81], [4.698, 5.039, 21.803], [4.693, 3.782, 23.385], [2.746, 3.758, 14.879], [1.424, 5.723, 18.074], [1.006, 9.771, 19.681], [8.194, 7.561, 21.998], [6.264, 9.094, 19.016], [4.81, 1.35, 18.422], [8.192, 5.035, 21.804], [0.492, 9.205, 16.445], [8.07, 9.907, 19.734], [9.904, 1.876, 18.414], [4.695, 7.563, 21.996], [9.941, 1.196, 22.287], [6.193, 3.865, 19.351], [3.209, 3.766, 19.962], [1.132, 8.341, 18.068], [2.742, 1.489, 16.641], [8.192, 10.286, 21.805], [3.035, 2.392, 18.47], [6.442, 5.072, 23.762], [10.018, 0.876, 20.188], [6.523, 6.218, 20.19], [10.406, 4.916, 15.091], [1.191, 10.288, 21.8], [6.698, 2.139, 18.51], [9.946, 7.884, 23.811], [4.536, 10.202, 19.636], [4.696, 9.032, 23.385], [1.191, 2.311, 21.993], [1.318, 4.795, 19.734], [9.897, 7.76, 15.52], [6.498, 0.878, 20.227], [9.963, 5.713, 20.156], [6.444, 6.446, 22.288], [4.693, 2.313, 21.995], [9.942, 6.447, 22.286], [6.443, 10.322, 23.763], [2.944, 10.325, 23.753], [3.825, 4.132, 17.565], [2.941, 2.634, 23.808], [2.914, 6.26, 20.094], [4.749, 5.18, 19.623], [4.161, 9.497, 17.31], [9.943, 2.634, 23.812], [8.578, 5.346, 17.651], [0.005, 1.769, 14.577], [7.88, 4.675, 15.038], [6.409, 3.693, 15.21], [9.461, 10.208, 15.374], [4.392, 0.304, 14.567], [5.209, 4.956, 15.249], [5.456, 8.392, 15.191], [2.925, 3.621, 13.151], [2.806, 0.935, 20.008], [5.572, 9.604, 13.955], [9.604, 2.769, 16.526], [4.446, 3.976, 12.477], [4.846, 6.725, 18.166], [8.177, 0.683, 18.187], [3.611, 4.918, 15.994], [3.441, 0.039, 16.002], [9.218, 4.503, 16.286], [3.06, 6.545, 16.199], [7.686, 8.646, 16.644], [2.208, 2.007, 12.73], [8.81, 1.908, 13.32], [9.187, 6.251, 13.677], [2.005, 9.704, 15.382]]}, "structure_after_r2SCAN": {"cell_angstrom": [10.5, 10.5, 29.0], "elements": "Si Si Si O O O O O Si O O O O O O O O O Si O Si O O O Si O O O O O Si O Si O O Si Si O Si Si Si O O O Si O O O Si O O Si O Si Si O O O O O O O O Si O O O Si Si O Si Si Hf O O Hf Hf O Hf O O O O O O Hf O Hf O Hf Hf O O Hf Hf O O O O Hf O O Hf O O O O Hf Hf Hf O Hf O O O O O Hf O O O O O Hf O Hf Hf O Hf O O O Hf O Hf O O O O O Hf O O O Pr O Ge O O O O Ge O Ge O O O O Ge Ge Ge O O O O Pr O", "tags": "10100011001001011011010010101011010110001111011001101101000110010101100012212221222112122222121212221112112111221111212111212122111122222121112111111111111111111111111", "positions_angstrom": [[4.83, 7.734, 11.31], [5.356, 6.507, 5.804], [6.758, 2.53, 10.198], [4.18, 5.397, 5.643], [1.628, 4.806, 5.572], [1.114, 8.47, 7.738], [6.473, 2.397, 13.608], [6.576, 4.11, 10.857], [8.049, 5.33, 6.016], [6.78, 2.412, 8.469], [3.41, 0.425, 10.461], [6.089, 2.103, 5.952], [2.906, 4.525, 7.867], [5.039, 2.4, 10.183], [0.042, 10.028, 5.94], [7.184, -0.158, 13.642], [5.389, 6.3, 11.834], [6.75, 5.894, 5.211], [2.988, 5.568, 9.072], [5.304, 8.923, 12.25], [1.043, 8.726, 6.146], [5.366, 7.997, 9.792], [2.514, 9.02, 5.587], [9.442, 9.755, 8.272], [0.979, 2.021, 9.212], [4.476, 9.098, 7.49], [3.181, 7.763, 11.294], [7.927, 3.803, 6.524], [1.796, 9.808, 12.327], [8.487, 1.21, 6.721], [9.453, 3.873, 10.266], [2.539, 2.367, 9.129], [0.017, 8.71, 8.896], [10.092, 4.811, 11.537], [3.513, 2.834, 5.93], [3.944, 1.604, 9.386], [2.144, 0.665, 11.445], [0.571, 7.324, 5.486], [4.574, 1.642, 6.304], [4.758, 7.742, 8.324], [7.406, 1.272, 12.86], [0.846, 1.082, 10.55], [8.492, 2.654, 10.405], [6.86, 1.26, 11.34], [0.358, 5.767, 5.925], [0.295, 3.428, 9.52], [0.928, 8.927, 10.202], [5.62, 6.753, 7.387], [9.351, 6.058, 8.45], [1.625, 5.705, 9.965], [8.72, 5.012, 9.439], [4.083, 9.208, 5.91], [4.135, 5.027, 10.044], [1.085, 5.552, 11.455], [9.804, 0.37, 7.144], [9.66, 7.396, 9.279], [4.896, 7.964, 5.185], [0.142, 5.61, 7.545], [4.504, 1.344, 7.908], [8.106, 7.834, 13.776], [1.953, 4.709, 12.477], [0.369, 1.413, 7.848], [4.37, 0.25, 5.486], [5.17, 4.775, 11.257], [9.456, 5.36, 5.189], [0.836, 7.074, 12.094], [3.315, 7.041, 8.491], [1.707, 8.376, 11.495], [8.708, 8.392, 15.143], [8.207, 6.273, 7.336], [3.06, 4.377, 6.244], [7.349, 2.369, 6.933], [2.884, 6.602, 18.024], [10.084, 4.386, 23.548], [6.588, 7.193, 23.603], [5.895, 7.668, 16.914], [1.338, 8.344, 23.172], [10.086, 9.636, 23.549], [8.335, 3.093, 23.177], [1.179, 2.407, 18.575], [1.336, 6.874, 21.782], [1.335, 4.349, 21.59], [3.085, 4.386, 23.543], [9.863, 8.237, 19.556], [6.789, 2.206, 16.446], [3.086, 0.51, 22.073], [0.7, -0.342, 17.641], [8.338, 8.343, 23.176], [6.583, 1.943, 23.604], [6.585, 0.507, 22.078], [1.336, 3.094, 23.171], [8.334, 1.622, 21.79], [8.689, 2.488, 19.023], [3.087, 5.76, 22.073], [8.278, 4.428, 19.422], [4.845, 9.599, 21.591], [3.13, 8.286, 19.454], [3.087, 7.196, 23.599], [4.842, 4.35, 21.592], [4.837, 3.094, 23.174], [2.912, 3.401, 14.788], [1.587, 5.133, 17.854], [1.14, 9.162, 19.47], [8.337, 6.873, 21.787], [6.394, 8.489, 18.793], [4.949, 0.773, 18.211], [8.335, 4.346, 21.593], [0.705, 8.658, 16.233], [8.212, 9.294, 19.494], [10.053, 1.279, 18.198], [4.839, 6.874, 21.785], [10.084, 0.507, 22.076], [6.343, 3.249, 19.156], [3.347, 3.159, 19.781], [1.285, 7.764, 17.848], [2.802, 0.983, 16.459], [8.336, 9.597, 21.594], [3.181, 1.816, 18.308], [6.586, 4.384, 23.55], [10.161, 0.252, 19.968], [6.67, 5.589, 19.984], [10.609, 4.502, 14.922], [1.335, 9.599, 21.589], [6.844, 1.538, 18.302], [10.089, 7.195, 23.599], [4.686, 9.595, 19.414], [4.84, 8.344, 23.174], [1.334, 1.623, 21.782], [1.453, 4.198, 19.516], [9.98, 7.3, 15.379], [6.638, 0.241, 20.006], [10.112, 5.097, 19.966], [6.588, 5.757, 22.077], [4.837, 1.624, 21.784], [10.086, 5.758, 22.075], [6.587, 9.634, 23.552], [3.088, 9.636, 23.542], [4.014, 3.602, 17.427], [3.084, 1.946, 23.597], [3.057, 5.638, 19.897], [4.899, 4.571, 19.4], [4.295, 8.967, 17.149], [10.087, 1.945, 23.601], [8.79, 4.786, 17.498], [0.204, 1.266, 14.382], [8.078, 4.218, 14.945], [6.602, 3.248, 15.094], [9.673, 9.763, 15.223], [4.641, 0.001, 14.562], [5.45, 4.55, 15.226], [5.593, 8.01, 14.971], [2.99, 3.44, 13.062], [2.95, 0.312, 19.793], [5.786, 9.328, 13.859], [9.854, 2.265, 16.333], [4.509, 3.874, 12.442], [4.996, 6.168, 17.995], [8.33, 0.097, 17.969], [3.825, 4.475, 15.9], [3.59, -0.443, 15.863], [9.479, 4.007, 16.122], [3.272, 6.111, 16.04], [7.787, 8.223, 16.468], [2.261, 1.845, 12.633], [8.981, 1.612, 13.136], [9.228, 5.845, 13.608], [2.23, 9.156, 15.173]]}, "notes_on_the_results": {"known_limit": "Where our DFT code holds a lanthanide's 4f shell in the core, it uses pslibrary's PAW files with an added f projector. That projector was set by agreement with VASP, so a repeat in VASP isn't wholly independent. "}, "run_times": ["melt and quench of 2 cells with the learned potential PET-MAD, 64 runs (167 atoms): 2,354 to 7,652 s each on 4 vCPUs (AMD EPYC, Intel Xeon).", "r²SCAN relaxation in our DFT code, 128 runs (167 atoms): 115 to 1,089 s each on 16 vCPUs (AMD EPYC, Intel Xeon).", "HSE06 single point in our DFT code, 4 runs (167 atoms): 449 to 905 s each on 16 vCPUs (AMD EPYC, Intel Xeon)."]}